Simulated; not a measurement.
{"material": "amorphous Ni₆₄B₂₅Cu₁₁", "family": "amorphous metals", "design": {"base": "Ni", "second": "B", "second_percent": 25, "third": "Cu", "third_percent": 11, "fourth": null, "fourth_percent": 0}, "nominal_atomic_percent": {"B": 25.0, "Cu": 11.0, "Ni": 64.0}, "method": "One cell of this glass, which learned potentials quenched from the melt and DFT then relaxed. One cell's values scatter about the glass's. So fast a quench leaves more disorder than a real glass has, and the composition may really crystallise or unmix. VASP then calculated the cells in r²SCAN at one k-point, without spin. A cell counts as relaxed if no force is over 0.15 eV/Å. For the moduli, our DFT code relaxed the atoms of this cell further, to a tolerance of 0.01 eV/Å, in r²SCAN at one k-point, at VASP's volume and with spin treated as in VASP. No atom moved by more than 0.06 Å. Our DFT code then relaxed the atoms again under each of six strains, at ±1%. A cell gives no moduli if an atom then moves by over 0.15 Å. One k-point is coarse for a metal, so a finer mesh could move the moduli either way. The moduli are Voigt's averages, an upper bound. Neighbours are counted within the mean of their solid-angle shells (but within 0.4 Å of the sum of their covalent radii for a pair of B or P with B, Si, P or Ge), and their means are over the atoms. The mean bond length averages each kind of bond's median. The formation energy is from the elements' crystals and molecules, whose runs had their own cutoff and k-meshes, with no correction.", "check_against_measurements": {"summary": "Against measurements on amorphous metals, this method's mean error, and its root-mean-square error in a change, were: density 3% high and 9% (31 cases); Young's modulus 9% low and 17% (58 cases, and 2 with no value). Over amorphous materials of all sorts, they were 1% high and 2% for 50 bond lengths, and 1% high and 13% for 53 coordination numbers. No formation energy or thermal conductivity was compared. Magnetisations were compared almost only for alloys rich in Fe, Co and Ni. The spins start parallel, so a dilute alloy can keep a moment here and really be no ferromagnet, as Co₄₅Y₅₅ did, with 0.12 T. Moduli for which DFT relaxed the atoms under strain, as here, weren't compared with measurements. In those that were, a learned potential proposed how the atoms shift, which relaxes them less fully, and so gives stiffer values. So this record's method is probably further below measured moduli, on average, than that comparison shows.", "properties": {"density": {"bar": "missed, with an error in a change of 9%, against a bar of 5.5% and 80% for predicting no change", "least_change_taken_as_resolved": "10%"}, "Young's modulus": {"bar": "unchecked", "least_change_taken_as_resolved": "22%"}}}, "atoms_in_the_cell": {"B": 25, "Cu": 11, "Ni": 64}, "density_g_per_cm3": 8.279, "youngs_modulus_gpa": 116.515, "mean_coordination": 11.84, "mean_bond_length_angstrom": 2.36, "formation_energy_ev_per_atom": -0.089, "bulk_modulus_gpa": 216.052, "shear_modulus_gpa": 41.314, "failures": [], "structure_from_the_learned_potential": {"cubic_cell_side_angstrom": 9.864, "positions_angstrom": {"B": [[6.593, 0.63, 9.522], [6.145, 5.258, 3.183], [7.414, 3.16, 4.904], [7.163, 4.016, 0.298], [8.095, 6.2, 8.067], [1.424, 0.953, 8.313], [8.026, 0.067, 2.903], [3.175, 8.732, 1.793], [0.111, 1.769, 5.011], [0.822, 4.38, 6.932], [2.411, 6.044, 9.725], [5.103, 1.819, 2.092], [3.246, 4.942, 2.259], [3.449, 2.744, 9.298], [1.431, 7.53, 4.682], [9.82, 9.152, 0.468], [4.807, 2.808, 6.323], [9.095, 9.432, 6.964], [7.919, 8.272, 3.938], [1.133, 2.344, 1.799], [5.072, 9.746, 4.418], [0.203, 5.105, 3.821], [5.472, 6.967, 2.613], [4.042, 7.496, 7.403], [9.164, 7.385, 0.762]], "Cu": [[7.413, 5.386, 6.251], [5.745, 7.754, 0.588], [8.729, 4.228, 8.176], [2.231, 3.828, 3.546], [3.699, 2.267, 4.632], [5.075, 9.206, 8.409], [6.465, 7.354, 8.012], [2.948, 9.816, 5.089], [4.436, 4.01, 7.939], [9.179, 3.497, 0.621], [3.418, 4.449, 5.819]], "Ni": [[7.887, 6.002, 0.145], [4.411, 6.294, 8.926], [9.274, 0.645, 8.833], [2.049, 4.318, 8.479], [1.189, 8.91, 8.753], [3.704, 6.726, 1.55], [1.759, 8.779, 3.255], [5.248, 1.729, 8.344], [5.124, 0.886, 6.167], [0.759, 8.125, 6.4], [8.373, 1.785, 3.847], [9.763, 3.387, 2.979], [7.19, 9.841, 7.648], [7.193, 3.584, 2.258], [2.188, 6.74, 7.838], [7.0, 1.279, 1.597], [3.114, 7.182, 5.587], [7.774, 9.097, 0.595], [8.052, 7.874, 6.169], [5.075, 5.997, 6.512], [9.391, 8.531, 2.41], [1.814, 6.276, 3.13], [9.536, 5.781, 1.993], [1.739, 0.182, 1.164], [0.378, 5.95, 9.389], [8.49, 1.47, 6.317], [4.743, 3.684, 2.733], [0.363, 2.593, 7.63], [4.216, 5.754, 3.836], [3.048, 2.078, 7.219], [1.346, 5.49, 5.364], [3.304, 8.276, 9.685], [3.727, 4.503, 0.393], [4.124, 8.109, 3.598], [5.954, 1.747, 3.895], [3.16, 0.785, 9.206], [7.99, 5.007, 3.926], [9.684, 6.102, 7.002], [7.048, 9.748, 5.017], [3.154, 2.354, 1.469], [1.562, 2.9, 5.603], [1.401, 1.361, 3.524], [9.488, 9.555, 4.636], [6.206, 9.059, 2.812], [3.824, 0.488, 2.89], [5.719, 4.122, 4.907], [5.49, 2.895, 0.457], [9.434, 6.959, 4.372], [4.951, 0.238, 0.788], [1.362, 7.552, 1.036], [2.993, 9.164, 7.296], [9.249, 3.764, 5.514], [5.22, 8.385, 6.009], [6.389, 6.921, 4.478], [1.534, 4.467, 1.265], [0.996, 0.604, 6.44], [5.824, 5.37, 1.211], [6.706, 3.004, 6.796], [1.383, 2.352, 9.716], [6.454, 4.901, 8.53], [7.532, 2.312, 9.027], [9.408, 1.063, 1.604], [7.475, 6.975, 2.33], [8.868, 7.969, 8.558]]}}, "structure_relaxed_by_dft": {"cubic_cell_side_angstrom": 9.823, "positions_angstrom": {"B": [[6.541, 0.616, 9.479], [6.115, 5.24, 3.204], [7.4, 3.136, 5.013], [7.162, 3.984, 0.281], [8.092, 6.172, 8.047], [1.479, 0.869, 8.241], [7.998, 0.084, 2.902], [3.144, 8.675, 1.795], [0.09, 1.845, 4.94], [0.887, 4.394, 6.918], [2.412, 6.061, 9.676], [5.057, 1.799, 2.042], [3.23, 4.895, 2.239], [3.392, 2.721, 9.264], [1.402, 7.405, 4.691], [9.771, 9.131, 0.449], [4.745, 2.818, 6.315], [9.001, 9.44, 6.83], [7.889, 8.254, 3.902], [1.127, 2.337, 1.819], [5.068, 9.717, 4.393], [0.204, 5.071, 3.821], [5.464, 6.919, 2.603], [4.003, 7.492, 7.344], [9.144, 7.365, 0.734]], "Cu": [[7.368, 5.375, 6.241], [5.761, 7.667, 0.583], [8.673, 4.205, 8.113], [2.21, 3.795, 3.524], [3.703, 2.256, 4.609], [5.041, 9.116, 8.395], [6.459, 7.316, 7.939], [2.993, 9.802, 5.09], [4.398, 3.972, 7.926], [9.15, 3.487, 0.612], [3.414, 4.42, 5.798]], "Ni": [[7.859, 5.974, 0.157], [4.392, 6.282, 8.866], [9.288, 0.624, 8.711], [2.021, 4.272, 8.524], [1.175, 8.771, 8.733], [3.681, 6.686, 1.551], [1.764, 8.725, 3.334], [5.206, 1.653, 8.332], [5.19, 0.951, 6.117], [0.755, 8.147, 6.349], [8.296, 1.824, 3.809], [9.717, 3.375, 2.965], [7.137, 0.006, 7.615], [7.17, 3.582, 2.229], [2.19, 6.609, 7.71], [6.955, 1.298, 1.573], [3.125, 7.227, 5.52], [7.736, 9.072, 0.58], [8.016, 7.86, 6.107], [5.014, 5.979, 6.495], [9.375, 8.508, 2.381], [1.792, 6.232, 3.092], [9.502, 5.76, 1.976], [1.688, 0.146, 1.237], [0.364, 5.973, 9.31], [8.429, 1.555, 6.284], [4.725, 3.651, 2.734], [0.407, 2.61, 7.614], [4.175, 5.724, 3.822], [3.018, 2.007, 7.231], [1.383, 5.466, 5.33], [3.259, 8.191, 9.636], [3.729, 4.499, 0.383], [4.137, 8.086, 3.556], [5.929, 1.721, 3.83], [3.149, 0.756, 9.268], [7.944, 4.948, 3.928], [9.646, 6.097, 6.935], [7.039, 9.729, 4.981], [3.134, 2.343, 1.471], [1.581, 2.889, 5.603], [1.412, 1.352, 3.535], [9.434, 9.567, 4.577], [6.201, 9.008, 2.767], [3.796, 0.482, 2.874], [5.711, 4.096, 4.899], [5.463, 2.904, 0.423], [9.375, 6.926, 4.337], [4.94, 0.167, 0.813], [1.364, 7.506, 1.073], [2.943, 9.181, 7.293], [9.259, 3.799, 5.522], [5.201, 8.399, 5.997], [6.337, 6.9, 4.471], [1.53, 4.414, 1.233], [0.953, 0.645, 6.372], [5.795, 5.327, 1.233], [6.627, 3.03, 6.856], [1.341, 2.253, 9.696], [6.4, 4.904, 8.531], [7.528, 2.266, 8.989], [9.345, 1.08, 1.568], [7.477, 6.925, 2.355], [8.803, 7.968, 8.493]]}}, "run_times": ["tight r²SCAN relaxation in our DFT code, 6 runs (100 atoms): 19 to 22 s each on 16 vCPUs (AMD EPYC).", "r²SCAN relaxations in our DFT code at a strain of each sign, 17 runs (100 atoms): 32 to 118 s each on 16 vCPUs (AMD EPYC, Intel Xeon)."]}